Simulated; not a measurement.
{"formula": "Sr(N3)2", "space_group": "Fddd", "property": "the electronic and static permittivities, Born charges and optical vibrations at Γ", "method": {"name": "the dielectric response, starting from the crystal as relaxed in RPBE", "program": "our DFT code", "run_in": "RPBE", "as_run": ["Our DFT code calculated the response to a field and the vibrations at Γ by perturbation theory in RPBE, for the relaxed crystal."], "by_quantity": ["birefringence: RPBE, of the electrons alone, at long wavelengths; in size", "refractive index: RPBE, of the electrons alone, at long wavelengths"], "in_general": "Perturbation theory gives the electronic permittivity and, except in most magnets, the Born charges. Where it can't take the ground state's functional, another stands in. Harmonic vibrations give the ions' part. Against measurements, r²SCAN's electronic permittivity was typically 5% off (HSE06's 2%), at worst 31% high or 66% low, and the top frequency 3%. Across 120 crystals, r²SCAN's static permittivity was typically 4% off below 20, and 21% above. Our DFT code gives the electrons' response and force constants. A repeat uses VASP. Our own scripts take slopes where runs give only forces or Berry phases, impose symmetry and sum rules, find the modes, and apply Gonze and Lee's formulas."}, "notes": ["Our DFT code calculated the response to a field and the vibrations at Γ by perturbation theory in RPBE, for the relaxed crystal."], "structure": {"origin_choice": 2, "cell": {"a": 6.253, "b": 11.849, "c": 12.629}, "sites": [["Sr", "8a", 0.125, 0.125, 0.125], ["N", "16g", 0.125, 0.125, 0.4979], ["N", "32h", 0.0261, 0.3146, 1.0013]], "relaxed_in": "RPBE", "starting_structure": "a measured one from the Crystallography Open Database"}, "values": {"electronic_permittivity": 2.73, "static_permittivity": 8.1, "refractive_index": 1.652, "birefringence": 0.375, "lowest_optical_vibration_at_Γ_in_cm⁻¹": 70, "highest_vibration_at_Γ_without_the_longitudinal_shift_in_cm⁻¹": 2101, "highest_vibration_at_Γ_with_the_longitudinal_shift_in_cm⁻¹": 2164}, "notes_on_the_results": {"notes": ["Electronic permittivity ε∞, with the ions held: 3.36 along a, 2.71 along b and 2.12 along c, with a mean of 2.73. Well below the gap and above the vibrations, the mean gives a refractive index of 1.652, and the birefringence is 0.375.", "Born charges in e, as means over directions: Sr +2.80 (principal values +2.33, +2.75 and +3.31), N1 +1.10 (principal values −0.11, −0.06 and +3.46), N2 −1.25 (principal values −2.63, −0.72 and −0.39).", "Static permittivity, with the ions free and the cell held: 10.1 along a, 8.22 along b and 6.10 along c, with a mean of 8.14. Of the 5.41 that the ions add to the mean, 2.14 comes from the vibration at 137 cm⁻¹ (kinetic energy 52% N and 48% Sr), 1.74 from that at 120 cm⁻¹ (53% N and 47% Sr) and 1.28 from that at 115 cm⁻¹ (51% N and 49% Sr). The polar vibrations' mean frequency, weighted by what each adds and taken over inverse squares, is 127 cm⁻¹.", "Optical vibrations at Γ, without the longitudinal shift, run from 70 to 2101 cm⁻¹, and number 39. The lowest one's kinetic energy is 100% N, and the highest one's 100% N. With the field that a long polar wave brings, the highest frequency in any direction is 2164 cm⁻¹."]}, "run_times": {"this_calculation": ["Our DFT code, RPBE DFPT Γ-point phonons, permittivity and Born charges with their ground state (14 atoms, 45 k-points, 45-point k-mesh for the density and further k-points of its own for the field's response): 23 s on 16 vCPUs (Intel Xeon)."]}}